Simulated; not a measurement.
{"formula": "Ba4Sb6O19", "space_group": "I23", "property": "Mössbauer parameters", "of": {"nucleus": "121Sb"}, "method": {"name": "r²SCAN", "program": "dft", "known_error": "In our tests its isomer shifts missed 16 measured ones by 0.5 mm/s on average, and its quadrupole couplings missed 83 measured ones of various elements, three of them Sb's, by 10% in the median."}, "notes": ["The parameters are for atoms at rest. Velocities are for the γ ray of 37.13 keV. The coupling is eQVzz, for the ground level's tabulated quadrupole moment Q of −543 mb (Stone, IAEA, INDC(NDS)-0833, 2021).", "The isomer shift is against InSb, from the density at the nucleus by a straight line that is fitted to the measured shifts of 16 sites. In our tests that line put InSb itself at +0.47 mm/s, and not at zero. How well it ranks similar crystals hasn't been tested.", "Spin–orbit coupling is left out, which can move the gradients at and beside Sb. In our tests it moved some heavy elements' by next to nothing, and Bi's in Bi₂Se₃ by over half.", "The remaining notes are on the crystal's structure and ground state.", "The gap in r²SCAN is typically 20 to 30% too narrow, by our tests."], "structure": {"cell": {"a": 9.558}, "sites": [["Ba", "8c", 0.1518, 0.1518, 0.1518], ["Sb", "12e", 0.1596, 0.5, 0], ["O", "2a", 0, 0, 0], ["O", "12d", 0.363, 0, 0], ["O", "24f", 0.0178, 0.2906, 0.6575]], "relaxed_in": "r²SCAN", "starting_structure": "a calculated one from the Alexandria database"}, "values": {"sites": {"Sb": {"isomer_shift_mm_per_s": 8.13, "quadrupole_coupling_mm_per_s": -2.04, "Vzz_1e21_V_per_m2": 4.65, "asymmetry": 0.77, "Vzz_axis": "along ⟨100⟩ (towards a neighbouring O)"}}}, "ground_state": {"method": "r²SCAN", "program": "dft", "energy_above_hull_meV_per_atom": 0, "magnetic_order": "none"}, "notes_on_the_results": {"notes": ["By Löwdin's projections, Sb's valence shell holds 0.98 s and 1.76 p electrons, of which the p orbital along the axis of Vzz holds 0.59 electrons, and the two across it 0.59 each on average. These counts move charge from anions to cations, so they compare only between sites with like neighbours, and to about 0.03 electron. In our tests an imbalance of under 0.2 electron followed the gradient poorly. In a few test crystals an s electron was worth about −19 mm/s of shift, and a p electron +1."]}, "run_times": {"this_property": ["r²SCAN single point with electric field gradients (29 atoms, 5×5×5 k-mesh): 22 s on 4 vCPUs (AMD EPYC).", "r²SCAN single point (29 atoms, 5×5×5 k-mesh): 38 s on 4 vCPUs (AMD EPYC).", "Together these used 4.0 vCPU-minutes."]}}